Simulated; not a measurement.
{"step": "Al(C2H5)2* + IrCl(CO)3* → Al(C2H5)2Cl* + Ir(CO)3*", "face": "IrAl(110)", "about": "Part of a network of reactions for the thermal atomic layer deposition of IrAl on itself. The slab was cut from the crystal at rev-vdW-DF2's lattice (a = 3.006 Å), and is 6.5 Å thick, with its lowest 50% of atoms held and Al and Ir outermost. In rev-vdW-DF2 it had the lowest surface energy, by only 1 to 3%, of 8 endings of 5 low-index faces that aren't polar, each in its smallest cell, at chemical potentials midway between those of the film's equilibria with its two neighbouring solids. In rev-vdW-DF2's tests of this slab with Cl, CO and an adatom, a finer k-mesh than the energies' moved an energy of adsorption by up to 0.04 eV (2.2%), a wider cell (where the site was the same) by 0.02 eV (1.0%), and more held layers by 0.08 eV (4.1%), where the percentages are of those energies' mean size.", "method": "Plane-wave PAW DFT in our DFT code. rev-vdW-DF2 made the structures and vibrations, from starts that learned potentials proposed, and r²SCAN+rVV10, optB88-vdW and RPBE are single points on those structures. optB88-vdW is close kin to rev-vdW-DF2, so their agreement shows little, and RPBE has no dispersion, so it binds large fragments too weakly. A star marks what is adsorbed. Each fragment is alone in its cell on a clean face, where a film that grows is crowded and rough. Energies are electronic, with no zero-point energy unless they say so. The slab is Al56Ir56, with its lowest 56 atoms held, in a cell of 1.79 nm² by 25 Å, with a dipole correction. Its k-mesh is 2×2 shifted for structures and 2×2 shifted for energies, which are extrapolated from a Gaussian smearing of 0.2 eV. Each energy had a search for lower electronic states. rev-vdW-DF2's also tested for a magnet, and the other methods have spin only where it found one. Wavenumbers are with the slab held still, so by the reduced mass the stretch of a bond to one of its atoms is too low, by up to about half where that atom is much the lighter. Reactants and products are each at their lowest found, and apart, from runs that aren't among those timed here. For a metal complex that any cycle doses, a whole silane, H2, O2, O3 and N2O, that is only among the forms in which it lands from the gas. Atoms count as bonded within 1.22 times the sum of their covalent radii plus 0.1 Å, and hollows of different stacking aren't told apart.", "search": "The learned potential PET-MAD began 36 scans and 80 guesses with the bonds half made, and refined the lowest, which it also tried at 24 other places. Another learned potential climbed from 32 copies of the lowest tops. DFT tried 1 of the lowest paths, and a lower one may exist. Moves between sites and conformers are taken to be faster than the step. One calculator jumped between all these structures, which is the likely cause of any warning on its trajectory's energy.", "known_errors": ["Against 15 barriers of small molecules on Ru, Rh, Ir and NiAl, derived from measurements (three are those of functionals that match molecular beams, one of them RPBE), the mean absolute error was 0.41 eV (46% of the mean size) in rev-vdW-DF2, 0.50 (55%) in r²SCAN+rVV10, 0.35 (39%) in optB88-vdW and 0.16 (18%) in RPBE. On average rev-vdW-DF2 put the 7 from the gas 0.56 eV (77%) too low, the 5 splittings on the surface 0.29 eV (31%) too low and the 3 recombinations 0.28 eV (22%) too high. In rev-vdW-DF2, 29 differences between them of over 0.2 eV (0.87 on average) were 58% off, and 86% had the right sign. So rev-vdW-DF2 missed our pass mark (0.2 eV and 25%, with differences under 50% off and 85% right in sign). RPBE met it. Trends between faces are barely tested. No measured case had a halogen, a precursor or a large ligand, or was on Mo or a silicide.", "In all 26 whole reactions that were checked against tabulated enthalpies (of metal halides, carbonyls and RuO₄), all four methods put the way from the gaseous precursor to the film too far uphill, by a mean 1.6 to 1.9 eV a molecule (47% to 57% of the mean size). Their spread doesn't show this error, and how it's shared among the steps is unknown.", "A random 162 steps were searched again on PET-MAD alone, about three times as hard and from another seed. In rev-vdW-DF2 its top was over 0.1 eV lower (about 14% of a typical barrier) in 24, and that much higher in 11. Only 10 of the lower ones were converged saddles that lead to the products, and those were at most 0.5 eV lower.", "As a test of the program alone, VASP made r²SCAN+rVV10 single points on the same structures for 1099 steps of smaller fragments without spin. Its barriers differed from our DFT code's by a mean 0.004 eV (0.6% of their mean size), and by at most 0.03."], "outcome": "On the lowest proposed path DFT couldn't converge this step's saddle, so the barrier is only an estimate, which may be too high or too low. The top is no stationary point: DFT relaxed it with its reacting coordinates held where PET-MAD's path was highest, and with springs on any other bond within the adsorbate that was about to part. ", "reaction_energy_eV": {"rev-vdW-DF2": -0.79, "r²SCAN+rVV10": -0.68, "optB88-vdW": -0.9, "RPBE": -1.0, "range": "0.32 eV, 38% of their mean size (0.22 eV without RPBE)", "signs": "agree"}, "in_rev-vdW-DF2": {"apart": {"Al(C2H5)2*": "Al to 2 Al and 2 Ir; C to 1 Ir", "IrCl(CO)3*": "Ir to 1 Al and 2 Ir; C to 1 Al and 1 Ir; O to 1 Al; C to 1 Ir; Cl to 1 Al and 1 Ir", "Al(C2H5)2Cl*": "Al to 2 Al and 2 Ir; C to 1 Ir; Cl to 1 Al", "Ir(CO)3*": "Ir to 2 Al and 2 Ir; C to 1 Ir (×2)"}, "at_the_top": {"bonds_to_the_slab_Å": {"Al1–Ir(s)": [2.49], "Ir16–Al(s)": [2.55], "Ir16–Ir(s)": [2.82, 2.83], "C17–Ir(s)": [2.04], "C19–Ir(s)": [2.05], "Cl23–Ir(s)": [2.52], "Cl23–Al(s)": [2.63]}, "own_bonds_Å": {"Al1–C2": 1.99, "C2–C5": 1.54, "Al1–C9": 1.99, "C9–C12": 1.53, "Ir16–C17": 2.04, "C17–O18": 1.19, "Ir16–C19": 1.98, "C19–O20": 1.19, "Ir16–C21": 1.88, "C21–O22": 1.16}, "bader_charge_e": -0.64, "bader_charges_e": {"Al1": 2.1, "C2": -0.68, "C5": 0.04, "C9": -0.65, "C12": 0.03, "Ir16": 0.07, "C17": 0.79, "O18": -1.1, "C19": 0.76, "O20": -1.11, "C21": 0.94, "O22": -1.09, "Cl23": -0.58}, "work_function_eV": {"clean": 5.18, "with_it": 5.45}, "d_band_centre_of_the_bonded_atoms_when_clean_eV": -1.7, "largest_move_of_a_slab_atom_Å": 0.2, "structure_Å": "Al1 0.00 0.00 2.28; C2 -0.72 1.59 3.23; H3 -1.49 2.10 2.63; H4 0.11 2.32 3.33; C5 -1.28 1.25 4.62; H6 -1.66 2.15 5.14; H7 -2.12 0.54 4.56; H8 -0.51 0.80 5.27; C9 0.89 -1.41 3.37; H10 1.20 -0.94 4.32; H11 1.82 -1.73 2.87; C12 0.01 -2.63 3.66; H13 0.54 -3.40 4.25; H14 -0.34 -3.13 2.74; H15 -0.90 -2.36 4.22; Ir16 -5.65 -0.20 2.08; C17 -4.88 1.68 1.99; O18 -4.58 2.47 2.82; C19 -7.61 0.05 1.94; O20 -8.47 0.31 2.72; C21 -5.55 -0.79 3.86; O22 -5.48 -1.20 4.94; Cl23 -2.93 -0.99 2.01; Ir(s) -0.03 -0.27 -0.20; Al(s) -4.97 -1.26 -0.14; Ir(s) -4.95 1.52 -0.05; Ir(s) -7.48 -0.28 -0.08; Al(s) -2.47 0.61 -0.03; Ir(s) -2.43 -2.10 -0.19"}}, "notes": ["Whatever has over nine atoms other than H is in a wider cell than the rest. Each energy is taken against its own cell's clean slab.", "In optB88-vdW, RPBE the top lies below the reactants or the products, so the barrier is only the rise to the higher of those."], "run_times": ["a search for a fragment's poses with the learned potential PET-MAD (127 atoms): 1,418 s on 16 vCPUs (Intel Xeon).", "a search for a step's saddles with the learned potential PET-MAD (135 atoms): 4,091 s on 16 vCPUs (Intel Xeon).", "rev-vdW-DF2 search for a saddle and its ends in our DFT code, with the learned potential PET-MAD choosing the steps (135 atoms): 3,256 s on 16 vCPUs (Intel Xeon).", "rev-vdW-DF2 relaxation of a slab in our DFT code (112 atoms): 81 s on 16 vCPUs (AMD EPYC).", "rev-vdW-DF2 single point on a slab in our DFT code, with a search for lower electronic states, 3 runs (112 to 135 atoms): 57 to 543 s each on 16 vCPUs (AMD EPYC).", "r²SCAN+rVV10 single point on a slab in our DFT code, with a search for lower electronic states, 2 runs (112 to 135 atoms): 235 to 245 s each on 16 vCPUs (AMD EPYC).", "optB88-vdW single point on a slab in our DFT code, with a search for lower electronic states, 2 runs (112 to 135 atoms): 75 to 203 s each on 16 vCPUs (AMD EPYC, Intel Xeon).", "RPBE single point on a slab in our DFT code, with a search for lower electronic states, 2 runs (112 to 135 atoms): 50 to 72 s each on 16 vCPUs (AMD EPYC).", "searches for saddles and their ends with a learned potential, and not DFT (135 atoms): 38 s on one shared H100.", "rev-vdW-DF2 force constants of an adsorbate by finite differences in our DFT code, 4 runs (135 atoms): 905 to 2,194 s each on 16 vCPUs (AMD EPYC, Intel Xeon)."]}